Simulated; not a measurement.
{"formula": "FeAl2O4", "space_group": "I4_1/amd", "property": "relaxed structure and ground state", "method": {"name": "PBE+U (U = 3.5 eV on Fe)", "program": "dft", "in_general": "The crystal is relaxed with density functional theory in a plane-wave PAW code, using PBE+U, with spin. That is PBE, a GGA functional, with Dudarev's U of 2.4 eV on V, 2.8 eV on Cr, 3.9 eV on Mn, 3.5 eV on Fe, 3.32 eV on Co, 6.2 eV on Ni, 4.38 eV on Mo and 6.2 eV on W. DFT starts from a learned potential's guess (PET-MAD or PET-OMat) where that lies near the starting structure, and from the starting structure too where the guess goes far. A few collinear magnetic orders are tried wherever a moment survives, and the relaxation keeps the starting symmetry unless such an order, or an order of the orbitals, lowers it. All this is at 0 K, for perfectly ordered crystals, without zero-point energy, spin–orbit coupling or long-range dispersion forces. Each U acts on the metal's d orbitals, made orthogonal to its neighbours' orbitals. The values are those that Wang et al. use (2021, Sci. Rep. 11, 15496), but we refitted V's, Cr's and Fe's to measured enthalpies, since theirs act on other orbitals and are too strong on these. With a U the d electrons can settle in several states. So where a magnetic ion's electrons have a choice of orbitals, or a magnet has little or no gap, the DFT code searches for the lowest state within the cell. Where its orbitals have less symmetry than the crystal, the atoms are free to follow.", "caveats": ["The reference energies of O₂, F₂, Cl₂ and each metal with a U, and most values of U, were fitted to measured formation enthalpies, which may have included this crystal's."]}, "caution": "Some of these results are doubtful; see the notes after them.", "structure": {"origin_choice": 2, "cell": {"a": 5.78, "c": 8.365}, "sites": [["Fe", "4a", 0, 0.75, 0.125], ["Al", "8d", 0, 0, 0.5], ["O", "16h", 0, 0.0287, 0.2678]], "relaxed_in": "PBE+U (U = 3.5 eV on Fe)", "starting_structure": "a calculated one from the Materials Project", "before_relaxation": {"space_group": "Fd-3m", "origin_choice": 2, "cell": {"a": 8.127}, "sites": [["Fe", "8a", 0.125, 0.125, 0.125], ["Al", "16d", 0.5, 0.5, 0.5], ["O", "32e", 0.2652, 0.2652, 0.2652]]}}, "values": {"volume_Å3_per_atom": 9.98, "density_g_per_cm3": 4.13, "formation_energy_eV_per_atom": -2.819, "band_gap_eV": 2.64, "least_direct_gap_eV": 2.98, "magnetic_order": "antiferromagnetic", "net_spin_moment_μB_per_formula_unit": 0.0, "largest_atomic_spin_moment_μB": 3.29}, "notes_on_the_results": {"notes": ["Relaxed FeAl₂O₄: space group I4_1/amd, 14 atoms in the primitive cell, 9.98 Å³ per atom, 4.13 g/cm³", "The crystal began in space group Fd-3m with 14 atoms in the primitive cell, and lost some of that symmetry.", "Neighbours: Fe has 4 O at 2.01 Å [FeO₄ tetrahedron]. Al has 6 O (4 at 1.94 and 2 at 1.95 Å) [AlO₆ octahedron, angles 82 to 98°]. O has 3 Al (2 at 1.94 and 1 at 1.95 Å) and 1 Fe at 2.01 Å. The shortest Al–Al distance is 2.89 Å, Fe–Al 3.40 Å and Fe–Fe 3.57 Å.", "Formation energy: −2.819 eV per atom, from Fe's fitted energy, fcc Al (space group Fm-3m) and O₂'s fitted energy.", "Magnetism: antiferromagnetic, with no net moment. Spins are opposed in all of the Fe–Fe pairs at 3.57 Å. The spins form alternating (001) layers, 2.1 Å apart. In the usual cubic axes of the undistorted crystal, they are (100) layers. The moments within atomic spheres, whose radii are about 0.4 of each atom's shortest bond and so grow with it, are Fe ±3.29, O ±0.04 μB.", "This is the lowest state found from seven collinear starts. On the structure relaxed from parallel spins, rougher runs with fewer k-points give the states these energies in meV per Fe, by the share of Fe–Fe pairs that are opposed: this order (all at 3.57 Å and none at 5.78 Å), −14.8; 3/4 at 3.57 Å and half at 5.78 Å, −12.8; half at 3.57 Å and all at 5.78 Å, −10.0; half at 3.57 Å and none at 5.78 Å, −9.4; parallel, 0. With each relaxed and with the full k-points, this state lies 14.9 meV per Fe below parallel spins. The list leaves out further states, from −5.6 up.", "Occupations of the d shells' natural orbitals, out of 1 for each spin, with U = 3.5 eV on Fe: Fe, majority 1.00 × 2, 0.99 × 3 and minority 0.99, 0.09 × 2, 0.07, 0.04.", "These electrons may settle in several states, and this is the lowest that a search found in this cell. Their orbitals have less symmetry than the starting structure, and the atoms were free to follow. A run that starts from free atoms' orbitals, with high parallel spins, ends instead in a metal. That lies 107 meV per atom above the lowest state that a search of the orbitals finds, with both on a starting guess that a learned potential had relaxed and DFT hadn't.", "Band gap (PBE+U): 2.64 eV, indirect, from the zone-boundary point k = (0, 0, 1) to Γ. The least direct gap is 2.98 eV, at the zone-boundary point k = (0, 0, 1). Here k is in the reciprocal axes of the conventional cell."]}, "run_times": {"this_calculation": ["PBE+U single point, 17 runs: from 2 s (14 atoms, 75 k-points, light settings) to 17 s (28 atoms, 32 k-points, spin-polarised, light settings) on 4 vCPUs, summing to 2.4 min.", "PBE+U search for the lowest filling of the orbitals, 3 runs (14 atoms, 16 k-points, spin-polarised, light settings): 3 to 69 s each on 4 vCPUs, summing to 1.8 min.", "PBE+U relaxation, 3 runs (14 atoms, spin-polarised): from 28 s (75 k-points, 7 steps) to 90 s (75 k-points, 10 steps) on 4 vCPUs, summing to 2.5 min.", "PBE+U relaxation, 2 runs (14 atoms, 7×7×7 k-mesh, spin-polarised): 9 s (2 steps) and 47 s (4 steps) on 16 vCPUs.", "PBE+U single point with band energies (14 atoms, 7×7×7 k-mesh, bands at 60 k-points, spin-polarised): 8 s on 16 vCPUs (AMD EPYC).", "PBE+U single point with band energies, 2 runs (14 atoms, 7×7×7 k-mesh, spin-polarised): 23 s (bands at 21 k-points) and 37 s (bands at 13 k-points) on 4 vCPUs.", "Together these used 48 vCPU-minutes."]}}